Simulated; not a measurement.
{"formula": "CsRbK2I4", "space_group": "P2/m", "property": "spin–orbit splittings at the band edges", "method": {"name": "r²SCAN with spin–orbit coupling", "program": "dft", "known_error": "In our tests on 11 semiconductors with no atom heavier than tellurium, r²SCAN's split-off energies were typically 5% under the measured ones (in Carrier and Wei, arXiv:cond-mat/0403409), while its gaps are usually too narrow, and its spin splittings have had only one test against measurement (Sakano et al., arXiv:1205.3005)."}, "notes": ["The bands, and so the gap, were made self-consistent with spin–orbit coupling, with no atom moved.", "The crystal has an inversion, which with time reversal keeps every level twofold, so no band's spins are split.", "The remaining notes are on the crystal's structure and ground state.", "The gap of a halide in r²SCAN+rVV10 is typically 25 to 35% too narrow, by our tests.", "With spin–orbit coupling a gap in r²SCAN+rVV10 is usually too narrow, so it needn't be nearer the real one than the gap without."], "caution": "Some of these results are doubtful; see the notes after them.", "values": {"r²SCAN_gap_without_the_coupling_eV": 4.54, "r²SCAN_gap_with_the_coupling_eV": 4.23, "valence_top_at": "Γ", "conduction_bottom_at": "Γ", "valence_spin_splitting_meV": 0, "valence_spin_splitting_coefficient_α_eV_Å": 0, "conduction_spin_splitting_meV": 0, "conduction_spin_splitting_coefficient_α_eV_Å": 0}, "structure": {"cell": {"a": 8.859, "b": 5.104, "c": 8.927, "beta": 109.24}, "sites": [["Cs", "1a", 0, 0, 0], ["Rb", "1e", 0.5, 0.5, 0], ["K", "1f", 0, 0.5, 0.5], ["K", "1g", 0.5, 0, 0.5], ["I", "2m", 0.2511, 0, 0.7334], ["I", "2n", 0.264, 0.5, 0.2721]], "relaxed_in": "r²SCAN+rVV10", "starting_structure": "a calculated one from the Alexandria database"}, "ground_state": {"method": "r²SCAN+rVV10", "program": "dft", "energy_above_hull_meV_per_atom": 17, "magnetic_order": "none"}, "notes_on_the_results": {"notes": ["Without the coupling, the valence edge at Γ has three levels within 16 meV. With it, the second pair of levels there lies 11 meV lower than the first, and the third 310 meV lower. The closest fit to one threefold level has a split-off energy of 304 meV. That doesn't count as a value, since without the coupling another level lies only 275 meV beyond them, and may be among those pairs.", "Without the coupling, the conduction edge isn't a threefold level that lies clear of the other bands, so it gets no split-off energy."]}, "run_times": {"this_property": ["r²SCAN single point, 2 runs (8 atoms): 11 s (32 k-points) and 27 s (120 k-points) on 4 vCPUs (Intel Xeon).", "r²SCAN single point with band energies, 2 runs (8 atoms, 32 k-points): 15 s (bands at 5 k-points) and 28 s (bands at 46 k-points) on 4 vCPUs (Intel Xeon).", "r²SCAN+SOC single point with band energies (8 atoms, 32 k-points, with a search for the band edges over many further k-points): 18 s on 16 vCPUs (Intel Xeon).", "Together these used 10 vCPU-minutes."]}}